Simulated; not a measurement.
{"material": "amorphous SiO₂/largely crystalline HfO₂ with an oxide layer of 75% Zr and 25% Hg", "family": "dipole layers between amorphous silica and largely crystalline hafnia", "design": {"dopant": "Zr", "codopant": "Hg", "share": 25}, "added_cations_1e14_per_cm2": {"Hg": 1.81, "Zr": 5.44}, "method": "Learned potentials made this structure. NEP89 quenched the two films, and PET-MAD relaxed them, and then, with every mass set to 25 u, melted the middle of the stack at 5000 K, held it at 3200 K for 4.5 ps, cooled it to 1400 K in 9 ps and then to 100 K, and relaxed it. r²SCAN at 500 eV (PAW, Γ point, dipole correction) then relaxed it for up to 12 steps, towards 0.12 eV/Å. Atoms tagged 0 stayed where the potentials put them, and those tagged 2 moved as one body. The undoped stacks' and crystalline oxides' values were calculated beforehand in the DFT code, with the same PAW files. A threshold shift is the vacuum step of a blank, which is the same stack with a layer of HfO₂, less this stack's.", "check_against_measurements": "This method missed its check: for six elements, differences between mean shifts were 0.32 V off, where 0.25 was allowed and predicting no change gives 0.44. That supports a large change's direction, and not its size. The other quantities are unchecked. No measured shift was compared for Hg. No measured shift was compared for Zr.", "limits": "There is no silicon channel, gate metal or fixed charge, and the layer was put at the interface by hand. The potentials have no explicit long-range electrostatics. PET-MAD's energies favour large dipoles more than r²SCAN's do, so it probably exaggerates differences between layers. The slab's free faces can set its gap. The melt's height is fixed by an assumed volume for each oxide, which the added thickness mostly repeats.", "note": "This is one small glass. Its step scatters from glass to glass by 0.6 to 1.2 V, depending on the layer, so only the mean of many is a prediction. A state's shares are as the DFT code divides it among the atoms, and another division would give other shares.", "zero_of_the_shifts": "The blank only adds HfO₂ to HfO₂, which should shift nothing, yet its vacuum step lies 0.26 ± 0.05 V from that of the stack with no layer, for an unknown cause. So the zero of these shifts is unsure by about that much, and those from the blank were mostly more negative than the measured ones.", "threshold_shift_of_all_cells_V": {"mean": -0.465, "standard_error": 0.078, "cells": 104, "mean_from_the_stack_with_no_layer": -0.166}, "r2SCAN": {"vacuum_step_hafnia_less_silica_eV": -0.919, "slab_gap_eV": 2.746, "highest_filled_state_shares": {"O": 0.95, "Si": 0.0, "Hf": 0.05, "Zr": 0.0, "Hg": 0.0}, "lowest_empty_state_shares": {"O": 0.48, "Si": 0.03, "Hf": 0.03, "Zr": 0.05, "Hg": 0.41}, "threshold_shift_V": -0.674, "largest_force_left_eV_per_angstrom": 2.366, "dopants": {"Hg": {"effective_coordination_number": 1.95, "oxygen_bond_angstrom": 2.02, "share_of_its_oxygens_on_Si": 0.5, "share_of_its_oxygens_on_Hf": 0.75}, "Zr": {"effective_coordination_number": 4.98, "oxygen_bond_angstrom": 2.062, "share_of_its_oxygens_on_Si": 0.34, "share_of_its_oxygens_on_Hf": 0.66}}, "Si_O_Si_bridges": 41, "oxygens_on_one_Si": 14, "O_O_bonds": 0}, "structure_from_the_learned_potentials": {"cell_angstrom": [10.5, 10.5, 29.0], "elements": "O O O Si O O Si O O Si Si Si O O Si Si O Si O Si O Si Si Si O O Si O Si O O O Si Si O O Si O O Si O O Si O O O O O O O O O O Si O Si Si O O Si O O O O O O O O Si O O O O O O O Hf Hf Hf Hf Hf Hf O Hf O Hf O O O O Hf O Hf O O O Hf O O Hf O O O O O O Hf Hf O O O O Hf Hf O O O O O O O O O O Hf O O O O O Hf Hf Hf Hf O Hf O Hf O O O O O Hf O O Zr Zr O Hg O O Zr O O O O O O Zr O Zr O Zr Hg O", "tags": "1001000010000011101111011111001000101000010000101111001100011000011101012112222121111112122211222211221111112121212121112122212122112222121212211111111111111111111111", "positions_angstrom": [[8.607, 10.3, 13.702], [1.394, 6.51, 7.345], [8.62, 4.161, 5.087], [1.153, 6.029, 10.356], [8.257, 10.079, 8.627], [5.277, 7.773, 5.559], [3.845, 8.242, 6.127], [9.301, 0.424, 6.526], [4.522, 8.451, 9.971], [4.896, 7.31, 8.838], [1.675, 0.043, 8.713], [8.517, 4.153, 8.215], [9.757, 8.275, 7.259], [2.667, 0.768, 7.676], [8.272, 9.869, 10.274], [7.271, 3.74, 10.563], [1.919, 2.711, 11.53], [6.628, 7.547, 6.413], [4.747, 5.891, 9.598], [9.068, 0.528, 12.324], [3.812, 2.48, 9.683], [4.002, 7.508, 13.162], [4.367, 3.67, 6.13], [3.068, 8.695, 10.711], [7.677, 0.58, 11.28], [10.29, 2.142, 15.672], [0.929, 1.0, 15.586], [0.839, 6.652, 15.108], [2.022, 5.938, 5.962], [6.277, 7.185, 7.98], [4.981, 6.724, 12.113], [3.202, 4.806, 5.996], [3.911, 0.792, 6.665], [8.727, 9.536, 7.177], [6.436, 2.654, 9.596], [3.847, 7.892, 7.731], [2.076, 5.638, 14.823], [3.892, 2.138, 5.707], [4.679, 3.568, 7.719], [0.535, 7.675, 8.065], [0.061, 2.708, 6.256], [8.387, 3.264, 11.56], [7.195, 4.681, 5.758], [7.486, 8.92, 6.345], [1.434, 8.998, 8.309], [0.747, 5.16, 5.245], [0.317, 5.377, 11.562], [3.81, 9.864, 5.884], [7.514, 8.453, 10.489], [3.074, 8.583, 16.2], [2.936, 6.42, 13.66], [9.708, 9.972, 11.135], [7.202, 4.192, 7.296], [10.064, 4.243, 5.907], [3.732, 4.402, 11.551], [4.904, 5.45, 11.163], [5.148, 2.332, 8.648], [7.341, 6.294, 5.696], [0.371, 0.977, 8.512], [2.811, 3.535, 10.476], [2.401, 10.13, 10.17], [2.702, 7.331, 5.373], [9.688, 4.899, 7.358], [8.979, 2.593, 8.332], [5.714, 4.137, 5.28], [2.244, 7.258, 10.611], [6.249, 4.632, 11.405], [8.096, 4.782, 9.597], [9.943, 1.676, 7.38], [7.278, 1.885, 18.825], [5.21, 1.019, 7.661], [3.378, 8.783, 12.318], [10.007, 0.817, 23.913], [8.004, 0.862, 16.478], [2.029, 1.111, 16.756], [1.258, 3.21, 21.897], [3.01, 4.627, 22.378], [1.257, 1.965, 23.485], [8.263, 7.209, 23.488], [8.583, 6.195, 15.456], [6.509, 4.628, 22.377], [8.195, 3.27, 19.856], [2.96, 5.442, 16.171], [8.322, 8.476, 19.792], [4.67, 4.319, 17.996], [2.981, 5.549, 18.367], [8.197, 9.4, 18.091], [8.269, 8.459, 21.905], [10.073, 4.397, 20.29], [1.259, 5.738, 22.097], [10.01, 9.874, 22.391], [1.261, 8.459, 21.904], [1.331, 3.077, 19.761], [10.049, 9.532, 20.34], [10.013, 8.506, 23.867], [3.009, 8.508, 23.861], [8.259, 1.962, 23.483], [3.007, 3.26, 23.853], [6.459, 9.427, 16.19], [5.037, 3.031, 16.487], [10.008, 3.258, 23.858], [4.758, 0.489, 22.094], [9.852, 2.568, 18.642], [4.837, 1.288, 17.393], [4.796, 9.427, 18.181], [1.553, 4.235, 14.066], [4.704, 8.21, 19.79], [3.038, 0.22, 18.206], [4.76, 5.742, 22.09], [6.625, 7.163, 19.643], [6.506, 3.259, 23.849], [2.773, 4.456, 20.184], [3.007, 9.876, 22.387], [8.486, 9.522, 15.603], [3.014, 6.065, 23.906], [9.638, 4.825, 16.529], [8.261, 0.486, 22.098], [2.957, 7.071, 19.866], [6.518, 9.728, 20.174], [4.651, 6.867, 18.066], [3.008, 0.819, 23.909], [4.983, 7.979, 14.321], [1.256, 0.487, 22.1], [4.756, 3.215, 21.894], [6.508, 9.876, 22.386], [6.569, 4.429, 20.264], [6.51, 6.065, 23.905], [3.066, 9.575, 20.205], [8.264, 3.21, 21.896], [8.261, 5.738, 22.094], [10.195, 5.404, 18.371], [6.613, 0.153, 18.026], [4.757, 1.965, 23.478], [4.762, 7.212, 23.484], [10.009, 6.064, 23.91], [10.01, 4.625, 22.382], [1.79, 1.178, 14.216], [1.26, 7.21, 23.489], [6.913, 3.44, 16.336], [6.511, 8.507, 23.858], [2.516, 1.602, 19.453], [4.76, 8.464, 21.902], [6.506, 0.819, 23.907], [1.184, 8.248, 19.755], [8.215, 4.736, 18.451], [1.405, 9.411, 18.178], [2.73, 2.671, 13.456], [5.051, 8.035, 16.305], [9.957, 1.8, 12.702], [7.602, 8.011, 12.438], [7.969, 7.822, 14.376], [1.36, 4.267, 18.14], [6.33, 5.537, 18.425], [4.219, 3.008, 14.7], [1.972, 4.717, 9.68], [9.448, 7.811, 16.403], [6.806, 6.374, 16.536], [0.181, 10.01, 15.651], [8.902, 4.952, 13.884], [8.801, 2.683, 16.863], [1.249, 6.827, 17.994], [9.96, 3.881, 12.667], [0.101, 6.86, 9.398], [1.117, 8.241, 16.381], [5.138, 1.004, 12.294], [9.82, 7.09, 19.533]]}, "structure_after_r2SCAN": {"cell_angstrom": [10.5, 10.5, 29.0], "elements": "O O O Si O O Si O O Si Si Si O O Si Si O Si O Si O Si Si Si O O Si O Si O O O Si Si O O Si O O Si O O Si O O O O O O O O O O Si O Si Si O O Si O O O O O O O O Si O O O O O O O Hf Hf Hf Hf Hf Hf O Hf O Hf O O O O Hf O Hf O O O Hf O O Hf O O O O O O Hf Hf O O O O Hf Hf O O O O O O O O O O Hf O O O O O Hf Hf Hf Hf O Hf O Hf O O O O O Hf O O Zr Zr O Hg O O Zr O O O O O O Zr O Zr O Zr Hg O", "tags": "1001000010000011101111011111001000101000010000101111001100011000011101012112222121111112122211222211221111112121212121112122212122112222121212211111111111111111111111", "positions_angstrom": [[8.04, 10.585, 13.642], [1.394, 6.51, 7.345], [8.62, 4.161, 5.087], [1.183, 6.013, 10.298], [8.257, 10.079, 8.627], [5.277, 7.773, 5.559], [3.845, 8.242, 6.127], [9.301, 0.424, 6.526], [4.536, 8.45, 9.968], [4.896, 7.31, 8.838], [1.675, 0.043, 8.713], [8.517, 4.153, 8.215], [9.757, 8.275, 7.259], [2.667, 0.768, 7.676], [8.214, 9.87, 10.264], [7.28, 3.702, 10.54], [1.922, 2.595, 11.394], [6.628, 7.547, 6.413], [4.756, 5.862, 9.55], [8.907, 0.616, 12.269], [3.825, 2.443, 9.67], [4.092, 7.436, 13.107], [4.367, 3.67, 6.13], [3.082, 8.669, 10.701], [7.594, 0.678, 11.164], [10.281, 1.955, 15.601], [0.902, 0.812, 15.436], [1.207, 6.246, 15.269], [2.022, 5.938, 5.962], [6.277, 7.185, 7.98], [5.033, 6.687, 12.012], [3.202, 4.806, 5.996], [3.911, 0.792, 6.665], [8.727, 9.536, 7.177], [6.452, 2.646, 9.56], [3.847, 7.892, 7.731], [2.371, 5.3, 14.696], [3.892, 2.138, 5.707], [4.679, 3.568, 7.719], [0.535, 7.675, 8.065], [0.061, 2.708, 6.256], [8.404, 3.211, 11.528], [7.195, 4.681, 5.758], [7.486, 8.92, 6.345], [1.434, 8.998, 8.309], [0.747, 5.16, 5.245], [0.398, 5.342, 11.526], [3.81, 9.864, 5.884], [7.422, 8.48, 10.5], [3.136, 8.27, 15.948], [3.116, 6.26, 13.6], [9.582, 9.935, 11.259], [7.202, 4.192, 7.296], [10.064, 4.243, 5.907], [3.716, 4.366, 11.483], [4.914, 5.393, 11.103], [5.148, 2.332, 8.648], [7.341, 6.294, 5.696], [0.371, 0.977, 8.512], [2.812, 3.514, 10.395], [2.401, 10.114, 10.184], [2.702, 7.331, 5.373], [9.688, 4.899, 7.358], [8.979, 2.593, 8.332], [5.714, 4.137, 5.28], [2.276, 7.228, 10.547], [6.23, 4.541, 11.401], [8.1, 4.777, 9.604], [9.943, 1.676, 7.38], [7.34, 1.885, 18.599], [5.21, 1.019, 7.661], [3.377, 8.7, 12.315], [10.045, 0.781, 23.756], [7.932, 0.818, 16.301], [2.069, 0.9, 16.525], [1.296, 3.174, 21.74], [3.048, 4.591, 22.221], [1.295, 1.929, 23.328], [8.301, 7.173, 23.331], [8.52, 6.05, 15.354], [6.547, 4.592, 22.221], [8.234, 3.25, 19.71], [3.449, 4.661, 15.747], [8.391, 8.472, 19.634], [4.762, 4.234, 17.997], [3.048, 5.431, 18.426], [8.243, 9.334, 17.844], [8.307, 8.423, 21.748], [10.082, 4.407, 20.076], [1.297, 5.702, 21.941], [10.048, 9.838, 22.234], [1.299, 8.423, 21.748], [1.27, 3.022, 19.612], [10.102, 9.487, 20.151], [10.051, 8.47, 23.71], [3.047, 8.472, 23.704], [8.297, 1.926, 23.326], [3.045, 3.224, 23.696], [6.439, 9.396, 16.042], [4.914, 3.098, 16.348], [10.046, 3.222, 23.701], [4.796, 0.453, 21.937], [9.892, 2.504, 18.496], [4.825, 1.322, 17.238], [4.788, 9.363, 17.994], [1.693, 4.014, 13.865], [4.712, 8.168, 19.657], [3.05, 0.17, 18.098], [4.798, 5.706, 21.933], [6.647, 7.17, 19.484], [6.544, 3.223, 23.692], [2.779, 4.367, 20.072], [3.045, 9.84, 22.23], [8.509, 9.382, 15.737], [3.052, 6.029, 23.749], [9.659, 4.645, 16.293], [8.299, 0.45, 21.942], [3.02, 6.996, 19.826], [6.607, 9.751, 19.92], [4.65, 6.765, 17.956], [3.046, 0.783, 23.752], [5.142, 7.929, 14.194], [1.294, 0.451, 21.943], [4.794, 3.18, 21.738], [6.546, 9.841, 22.229], [6.638, 4.425, 20.116], [6.548, 6.03, 23.748], [3.094, 9.535, 20.025], [8.302, 3.174, 21.74], [8.299, 5.703, 21.937], [10.234, 5.37, 18.113], [6.584, 0.148, 17.892], [4.795, 1.929, 23.322], [4.8, 7.176, 23.327], [10.047, 6.028, 23.753], [10.048, 4.589, 22.226], [1.732, 0.994, 14.025], [1.298, 7.174, 23.332], [6.791, 3.337, 16.038], [6.549, 8.472, 23.701], [2.443, 1.556, 19.269], [4.798, 8.428, 21.745], [6.544, 0.783, 23.75], [1.22, 8.175, 19.626], [8.222, 4.621, 18.189], [1.493, 9.276, 17.981], [2.708, 2.407, 13.241], [5.123, 7.919, 16.207], [9.931, 1.75, 12.719], [7.623, 8.004, 12.437], [8.239, 7.838, 14.32], [1.425, 4.223, 17.967], [6.385, 5.492, 18.384], [4.525, 2.172, 14.185], [1.968, 4.684, 9.605], [9.553, 7.48, 16.398], [6.751, 6.346, 16.36], [0.142, 9.816, 15.434], [8.915, 4.963, 13.704], [8.778, 2.624, 16.748], [1.389, 6.723, 17.921], [9.987, 3.843, 12.584], [0.096, 6.851, 9.394], [1.217, 8.043, 16.259], [6.339, 1.08, 13.862], [9.84, 7.058, 19.305]]}, "run_times": ["melt and quench of 2 cells with the learned potential PET-MAD, 64 runs (166 atoms): 2,075 to 6,027 s each on 4 vCPUs (AMD EPYC, Intel Xeon).", "r²SCAN relaxation, 120 runs (166 atoms): 161 to 1,134 s each on 16 vCPUs (AMD EPYC, Intel Xeon).", "HSE06 single point, 3 runs (166 atoms): 475 to 554 s each on 16 vCPUs (AMD EPYC)."]}